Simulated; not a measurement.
{"formula": "V3Ga2N", "space_group": "P4_132", "property": "orbital make-up of the electronic states", "method": {"name": "r²SCAN, with Löwdin's projections of the states", "program": "our DFT code", "known_error": "In our tests on 61 crystals, our DFT code and VASP agreed within 0.05 eV on a centre and 1 point on a share nine times in ten, but another choice of orbitals often changes a share by 10 to 60% of itself, and typically moves a centre by 0.1 eV, or by 0.3 for an early metal's d and 0.7 for a metal's p."}, "notes": ["Our DFT code projects the states on free atoms' orbitals, made orthogonal by Löwdin's method, and our own script averages over energy, so counts and shares are approximate.", "A shell's centre is the mean energy of the middle 80% of its filled states, over all its element's atoms, and its marks are the means around their 10% and 90% points. Its count includes its share of the bonds, so a formally empty shell has one too.", "What a shell has below the lowest energy that is counted, as in the 2s bands of N, O and F, is left out, so its count can be short.", "Energies are from the Fermi level, and states are counted down to −12 eV, or −17 for Ga 4s. A shell may have gaps between its marks, so its centre is a mean and needn't be a level. Weight in a distant band can pull a mark far out, and the centre too.", "Densities of states are of both spins, and are converged to about 5%, except beside narrow peaks and in dips. Those at the Fermi level are averaged over about 0.1 eV, so beside a steep edge they take in its tail.", "The rest of the states lies in shells that aren't named, such as most elements' outer s, or in no orbital, as between the atoms. Most metals' empty p shells aren't projected on, so their neighbours' counts and shares take in part of that weight."], "structure": {"cell": {"a": 6.557}, "sites": [["V", "12d", 0.125, 0.2071, 0.4571], ["Ga", "8c", 0.0691, 0.0691, 0.0691], ["N", "4a", 0.375, 0.375, 0.375]], "relaxed_in": "r²SCAN", "starting_structure": "a calculated one from the Materials Project"}, "values": {"filled_shells": {"V 3d": {"electrons_per_atom": 3.9, "centre_eV": -2.29, "lower_mark_eV": -6.0, "upper_mark_eV": -0.4}, "Ga 4s": {"electrons_per_atom": 1.0, "centre_eV": -8.46, "lower_mark_eV": -10.9, "upper_mark_eV": -4.0}, "Ga 4p": {"electrons_per_atom": 2.4, "centre_eV": -4.32, "lower_mark_eV": -8.6, "upper_mark_eV": -1.9}, "N 2p": {"electrons_per_atom": 4.1, "centre_eV": -5.85, "lower_mark_eV": -7.2, "upper_mark_eV": -3.9}}, "states_at_the_fermi_level_per_eV_per_atom": 0.45, "mean_states_per_eV_per_atom_in_ranges_from_the_fermi_level": {"−1.5 to 0 eV": 0.51, "−0.3 to 0 eV": 0.59, "0 to 0.3 eV": 0.51, "0 to 1.5 eV": 1.0}, "shares_at_the_fermi_level_percent": {"V 3d": 89, "Ga 4p": 4, "N 2p": 2, "Ga 4s": 1, "the rest": 3}, "states_at_the_fermi_level_per_eV_per_atom_of_its_element": {"V 3d": 0.81, "Ga 4s": 0.016, "Ga 4p": 0.06, "N 2p": 0.06}}, "ground_state": {"method": "r²SCAN", "program": "our DFT code", "energy_above_hull_meV_per_atom": 5, "magnetic_order": "none"}, "notes_on_the_results": {"notes": ["Within 1.5 eV of the Fermi level the density of states, per eV and atom and averaged over about 0.1 eV, is highest (1.64) at +1.05 eV. It stays above half of that from +0.43 to +1.28 eV. Within 1.5 eV of the Fermi level it is lowest (0.24) at −0.80 eV."]}, "run_times": {"this_property": ["Our DFT code, r²SCAN single point with density of states (24 atoms, 6×6×6 k-mesh, 10×10×10 k-mesh for the density of states): 42 s on 16 vCPUs (AMD EPYC)."]}}